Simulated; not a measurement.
{"property": "hyperfine couplings of a paramagnetic defect, as ESR and ENDOR would see them", "host": "4H-SiC", "formula": "SiC", "defect": "Be on a site of C", "symbol": "Be_C", "charge": 1, "spin_S": "3/2", "lies_on": "the quasi-cubic site of C", "method": "Every coupling is calculated by DFT, and not measured, in the plane-wave PAW program VASP 6.6.1 (a patched build), with the tensors as in Szász, Hornos, Marsman and Gali (Phys. Rev. B 88, 075202). Each is under its method's name: the screened hybrid HSE06; DD-PBE0, an unscreened hybrid with a share of 1/ε∞ = 0.151 of exact exchange (with ε∞ from r²SCAN in our DFT code); the meta-GGA r²SCAN; or the GGA PBEsol. With less exact exchange a trapped carrier tends to spread further. The cell has 160 sites, on r²SCAN's lattice from our DFT code, with the Γ point alone, a cutoff of 400 eV and the PAW files Be_sv, C and Si_GW. The starting structure and the spin came from an earlier search over sites, shapes and spins, in r²SCAN and HSE06 in our DFT code. HSE06 relaxed it at that spin, aiming at forces under 0.05 eV/Å. Each method was then made self-consistent at that one structure and spin, from HSE06's orbitals. To show the one k-point's error, which is probably smaller in the hybrids, PBEsol was also run on a 2×2×2 Monkhorst–Pack mesh. The contact term includes VASP's perturbative term for the core's polarisation at C, which VASP finds with a GGA's potential in every method. It leaves out the frozen core's polarisation at Si. The calculation is scalar-relativistic, with no spin–orbit coupling, and so has no g shift and no orbital term. It has no vibrations either. Nuclear spins, moments and abundances are from EasySpin's table, after Stone (IAEA INDC(NDS)-0658 and 0650).", "lab_check": "For nuclei other than transition-metal guests' own, the method passed its check against 73 measured couplings of 45 centres: HSE06's median error in a coupling's size was 7%, with 65 within 30%. DD-PBE0's was 7%, r²SCAN's 10% and PBEsol's 19%. HSE06's median error in 16 measured quadrupole couplings' sizes was 8%, and 58 of 71 centres had the point group of their source's model. Signs weren't checked, and many of the measured values were read from abstracts or from others' tables. Another 8 measured centres have no finished calculation.", "known_error": "In tests in HSE06 on a few centres, the largest coupling of the atom with the most spin changed by up to 7% in a cell twice as large (5 centres, in SiC, AlN, Si₃N₄ and HfO₂), by up to 3% with a higher cutoff and finer grids (9 centres), and by under 1% when relaxed further (10). In the first two of those tests, weaker couplings changed by up to 11% and 6%. All of those were at the Γ point. For five more centres in smaller cells of InGaZnO₄, In₂O₃ and ZnO, three of them at a mean-value point, the higher cutoff and finer grids changed none by over 4%. In narrower gaps the spin reaches further, and the errors are larger: for Se⁺ in Si, in PBEsol, 512 sites on a mesh changed the nearest Si's coupling by about 20%, and a weaker one by over a factor of two. Each PAW file was tested on a few small radicals or free ions, against all-electron X2C in PySCF in the same functional, with the coupling's operator by our own code. Each isotope below has VASP's error in a for the worst test with s-like spin, and for the worst with pure p or d spin, whose a comes from polarisation alone, where there was such a test. Those errors are percentages of the all-electron HSE06 value, and a positive one lies on the side away from zero. With p or d spin, much of r²SCAN's and PBEsol's difference from HSE06 in a is this error in the core's treatment, so b and the atoms' spins compare the functionals more fairly. The field gradients weren't tested in that way. Quadrupole couplings of B, Zn, Ga, Ge and In may be somewhat off. Searching 47 defects again, with three times the random moves, found a state that was over 0.1 eV lower at 5 of their 154 stable charges (3%), all in oxides.", "definitions": "Couplings are for H = S·A·I, with the state's whole spin S, and include the sign of the isotope's magnetic moment. The isotropic part a is the contact term. The axial part b is half of the dipolar principal value of largest size, so an axial tensor has a + 2b along its axis and a − b across it. At g = 2, 28.0 MHz splits a line by 1 mT. Vzz is the electric field gradient's principal value of largest size, and η is |Vxx − Vyy|/|Vzz|. In the methods other than HSE06, b and Vzz are from the principal values whose axes lie nearest to HSE06's. An atom's spin is the net spin, in electrons, of all the space that is nearer to it than to any other atom, so a vacancy's is shared among its neighbours. The parts by angular momentum are those within its PAW sphere, which misses much of a diffuse orbital and can take in some of a neighbour's. Places are in Å from the defect's middle. They and the axes are in the Cartesian frame of the primitive cell below. A small v is a vacancy.", "notes": ["In the search this charge was never the lowest, at any Fermi level in the gap, so it would be seen only out of equilibrium, as after light or irradiation.", "Another state, with Sz = 1/2, was relaxed too, though not fully, and in HSE06 lies 0.15 eV above this one. That one has opposed spins, and so is a mixture of spin states, whose own energies usually lie further apart.", "The quadrupole coupling of Be may be somewhat too large, through its PAW file.", "In r²SCAN the a of Be is a little rough. "], "structure_in_HSE06": {"in_words": "One Be lies on a 4-fold site of C, with 4 Si at 2.10 to 2.11 Å.", "atoms_as_element_x_y_z_spin": ["Be 0.00 0.00 0.00 0.98", "Si 1.70 -0.98 0.74 0.22", "Si 0.01 1.96 0.74 0.22", "Si -1.70 -0.98 0.74 0.22", "Si 0.00 0.00 -2.11 0.23"]}, "spin_on_all_atoms_by_element": {"HSE06": {"Be": 0.98, "C": 0.93, "Si": 1.09}, "DD-PBE0": {"Be": 0.95, "C": 0.97, "Si": 1.08}, "r²SCAN": {"Be": 0.96, "C": 1.0, "Si": 1.04}, "PBEsol": {"Be": 0.88, "C": 1.05, "Si": 1.07}, "PBEsol on the mesh": {"Be": 0.9, "C": 1.0, "Si": 1.1}}, "isotopes": {"⁹Be": {"I": "3/2", "γ/2π_MHz/T": -5.983, "Q_barn": 0.0529, "natural_abundance_percent": 100.0, "tests_on_radicals": {"with s-like spin": {"all_electron_a_in_HSE06_MHz": -180, "VASP's_error_percent": {"HSE06": 0, "r²SCAN": -8, "PBEsol": 1}}, "VASP's_error_in_b_in_HSE06_percent": -4}}, "²⁹Si": {"I": "1/2", "γ/2π_MHz/T": -8.465, "natural_abundance_percent": 4.6832, "tests_on_radicals": {"with s-like spin": {"all_electron_a_in_HSE06_MHz": -416, "VASP's_error_percent": {"HSE06": 1, "r²SCAN": -5, "PBEsol": 2}}, "with pure p spin": {"all_electron_a_in_HSE06_MHz": -145, "VASP's_error_percent": {"HSE06": 3, "r²SCAN": -15, "PBEsol": 8}}, "VASP's_error_in_b_in_HSE06_percent": -1}}, "¹³C": {"I": "1/2", "γ/2π_MHz/T": 10.708, "natural_abundance_percent": 1.07, "tests_on_radicals": {"with s-like spin": {"all_electron_a_in_HSE06_MHz": 288, "VASP's_error_percent": {"HSE06": 1, "r²SCAN": 9, "PBEsol": 5}}, "with pure p spin": {"all_electron_a_in_HSE06_MHz": 83.2, "VASP's_error_percent": {"HSE06": 5, "r²SCAN": 40, "PBEsol": 19}}, "VASP's_error_in_b_in_HSE06_percent": 3}}}, "about_the_shells": "No symmetry was imposed on the runs. The approximate point group has those of the crystal's operations that keep the nearby atoms within 0.07 Å (0.2 Å in a flexible network, if its bonds match), and the main spins and their couplings within 15%, in HSE06 or on a mesh if one was run. Spins and tensors are averaged over it, since the supercell and its k-point often have less symmetry than the defect. Where they split like nuclei by more than that, the group found is too low. A shell is the nuclei of one element that lie about as far from the defect's middle and whose principal values match within about 5% of the largest, by symmetry or by chance. Its values are their mean, and its place, neighbours and axis are those of one of them. Only the defect's own atoms, those with the most spin and the most strongly coupled are given, and none that lies nearly as close to the defect's image in the next cell. The values are for one frozen structure, whose spin can be gathered on fewer atoms than ESR finds. A real centre that hops or tunnels between like distortions shows their average, and one on another of the host's sites may differ.", "approximate_point_group": "C3v", "shells": [{"nucleus": "⁹Be", "count": 1, "role": "the defect's own and the one with the most spin in HSE06", "place_Å": "0.00 0.00 0.00", "neighbours": "4 Si at 2.10 to 2.11 Å", "spin_on_each_atom": {"HSE06": 0.983, "DD-PBE0": 0.954, "r²SCAN": 0.958, "PBEsol": 0.879, "PBEsol on the mesh": 0.896}, "spin_in_its_sphere_in_HSE06": {"s": 0.02, "p": 0.49}, "isotropic_a_MHz": {"HSE06": -6.51, "DD-PBE0": -6.67, "r²SCAN": -6.77, "PBEsol": -5.43, "PBEsol on the mesh": -5.58}, "axial_b_MHz": {"HSE06": -0.09, "DD-PBE0": -0.08, "r²SCAN": -0.08, "PBEsol": -0.06, "PBEsol on the mesh": -0.11}, "principal_values_in_HSE06_MHz": [-6.69, -6.42, -6.42], "axis_of_b_in_HSE06": "0.00 0.00 1.00", "quadrupole_coupling_eQVzz/h_MHz": {"HSE06": 0.03, "DD-PBE0": 0.03, "r²SCAN": 0.03, "PBEsol": 0.02, "PBEsol on the mesh": -0.01}}, {"nucleus": "²⁹Si", "count": 3, "place_Å": "0.01 1.96 0.74", "from_the_nearest_atom_with_the_most_spin_Å": 2.1, "neighbours": "3 C at 1.87 Å and 1 Be at 2.10 Å", "spin_on_each_atom": {"HSE06": 0.217, "DD-PBE0": 0.211, "r²SCAN": 0.205, "PBEsol": 0.201, "PBEsol on the mesh": 0.204}, "spin_in_its_sphere_in_HSE06": {"s": 0.012, "p": 0.101, "d": 0.022}, "isotropic_a_MHz": {"HSE06": -30.3, "DD-PBE0": -28.6, "r²SCAN": -33.5, "PBEsol": -28.6, "PBEsol on the mesh": -29.3}, "axial_b_MHz": {"HSE06": -12.5, "DD-PBE0": -12.1, "r²SCAN": -11.8, "PBEsol": -11.1, "PBEsol on the mesh": -11.2}, "principal_values_in_HSE06_MHz": [-55.4, -17.8, -17.7], "axis_of_b_in_HSE06": "0.00 0.95 0.32"}, {"nucleus": "²⁹Si", "count": 1, "place_Å": "0.00 0.00 -2.11", "from_the_nearest_atom_with_the_most_spin_Å": 2.11, "neighbours": "3 C at 1.85 Å and 1 Be at 2.11 Å", "spin_on_each_atom": {"HSE06": 0.231, "DD-PBE0": 0.224, "r²SCAN": 0.219, "PBEsol": 0.208, "PBEsol on the mesh": 0.214}, "spin_in_its_sphere_in_HSE06": {"s": 0.01, "p": 0.109, "d": 0.026}, "isotropic_a_MHz": {"HSE06": -21.6, "DD-PBE0": -20.1, "r²SCAN": -24.9, "PBEsol": -21.0, "PBEsol on the mesh": -21.7}, "axial_b_MHz": {"HSE06": -13.5, "DD-PBE0": -13.0, "r²SCAN": -12.8, "PBEsol": -11.7, "PBEsol on the mesh": -12.0}, "principal_values_in_HSE06_MHz": [-48.6, -8.06, -8.06], "axis_of_b_in_HSE06": "0.00 0.00 1.00"}, {"nucleus": "¹³C", "count": 3, "place_Å": "0.00 -1.81 -2.51", "from_the_nearest_atom_with_the_most_spin_Å": 3.09, "neighbours": "4 Si at 1.85 to 1.90 Å", "spin_on_each_atom": {"HSE06": 0.063, "DD-PBE0": 0.064, "r²SCAN": 0.066, "PBEsol": 0.065, "PBEsol on the mesh": 0.067}, "spin_in_its_sphere_in_HSE06": {"s": 0.004, "p": 0.034}, "isotropic_a_MHz": {"HSE06": 7.15, "DD-PBE0": 6.67, "r²SCAN": 8.85, "PBEsol": 5.79, "PBEsol on the mesh": 6.03}, "core's_part_of_a_in_HSE06_MHz": -2.28, "axial_b_MHz": {"HSE06": 2.25, "DD-PBE0": 2.24, "r²SCAN": 2.38, "PBEsol": 2.14, "PBEsol on the mesh": 2.21}, "principal_values_in_HSE06_MHz": [11.7, 5.16, 4.62], "axis_of_b_in_HSE06": "0.00 0.62 0.78"}, {"nucleus": "¹³C", "count": 6, "place_Å": "3.12 0.01 0.04", "from_the_nearest_atom_with_the_most_spin_Å": 3.12, "neighbours": "4 Si at 1.87 to 1.89 Å", "spin_on_each_atom": {"HSE06": 0.067, "DD-PBE0": 0.068, "r²SCAN": 0.07, "PBEsol": 0.071, "PBEsol on the mesh": 0.067}, "spin_in_its_sphere_in_HSE06": {"s": 0.004, "p": 0.038}, "isotropic_a_MHz": {"HSE06": 5.69, "DD-PBE0": 5.21, "r²SCAN": 7.59, "PBEsol": 4.35, "PBEsol on the mesh": 5.26}, "core's_part_of_a_in_HSE06_MHz": -2.64, "axial_b_MHz": {"HSE06": 2.41, "DD-PBE0": 2.41, "r²SCAN": 2.53, "PBEsol": 2.33, "PBEsol on the mesh": 2.17}, "principal_values_in_HSE06_MHz": [10.5, 3.58, 2.99], "axis_of_b_in_HSE06": "1.00 0.01 -0.01"}, {"nucleus": "¹³C", "count": 3, "place_Å": "0.00 1.80 2.60", "from_the_nearest_atom_with_the_most_spin_Å": 3.17, "neighbours": "4 Si at 1.87 to 1.89 Å", "spin_on_each_atom": {"HSE06": 0.053, "DD-PBE0": 0.055, "r²SCAN": 0.055, "PBEsol": 0.057, "PBEsol on the mesh": 0.059}, "spin_in_its_sphere_in_HSE06": {"s": 0.003, "p": 0.03}, "isotropic_a_MHz": {"HSE06": 5.05, "DD-PBE0": 4.71, "r²SCAN": 6.32, "PBEsol": 4.12, "PBEsol on the mesh": 4.45}, "core's_part_of_a_in_HSE06_MHz": -2.0, "axial_b_MHz": {"HSE06": 1.93, "DD-PBE0": 1.94, "r²SCAN": 2.01, "PBEsol": 1.87, "PBEsol on the mesh": 1.96}, "principal_values_in_HSE06_MHz": [8.91, 3.45, 2.78], "axis_of_b_in_HSE06": "0.00 0.61 0.79"}, {"nucleus": "²⁹Si", "count": 3, "place_Å": "0.00 -1.80 -4.41", "from_the_nearest_atom_with_the_most_spin_Å": 4.76, "neighbours": "4 C at 1.87 to 1.90 Å", "spin_on_each_atom": {"HSE06": 0.016, "DD-PBE0": 0.016, "r²SCAN": 0.017, "PBEsol": 0.017, "PBEsol on the mesh": 0.017}, "spin_in_its_sphere_in_HSE06": {"s": 0.002, "p": 0.008, "d": 0.002}, "isotropic_a_MHz": {"HSE06": -4.95, "DD-PBE0": -4.9, "r²SCAN": -5.36, "PBEsol": -4.82, "PBEsol on the mesh": -5.7}, "axial_b_MHz": {"HSE06": -1.12, "DD-PBE0": -1.14, "r²SCAN": -1.16, "PBEsol": -1.13, "PBEsol on the mesh": -1.12}, "principal_values_in_HSE06_MHz": [-7.19, -3.88, -3.77], "axis_of_b_in_HSE06": "0.00 -0.08 1.00"}, {"nucleus": "²⁹Si", "count": 6, "place_Å": "4.65 -0.89 0.67", "from_the_nearest_atom_with_the_most_spin_Å": 4.79, "neighbours": "4 C at 1.87 to 1.89 Å", "spin_on_each_atom": {"HSE06": 0.013, "DD-PBE0": 0.014, "r²SCAN": 0.013, "PBEsol": 0.015, "PBEsol on the mesh": 0.017}, "spin_in_its_sphere_in_HSE06": {"s": 0.001, "p": 0.006, "d": 0.004}, "isotropic_a_MHz": {"PBEsol": -3.43, "PBEsol on the mesh": -5.75}, "axial_b_MHz": {"HSE06": -0.93, "DD-PBE0": -0.94, "r²SCAN": -0.94, "PBEsol": -0.94, "PBEsol on the mesh": -0.91}, "principal_values_in_HSE06_MHz": [-4.68, -1.93, -1.86], "axis_of_b_in_HSE06": "0.83 -0.48 0.28"}], "zero_field_splitting": {"about": "It's for H = D(Sz² − S(S+1)/3) + E(Sx² − Sy²), and has only the electrons' magnetic dipole interaction, in one spin-polarised determinant. That leaves out spin–orbit coupling, which matters beside heavier atoms, or where two spins share one atom or a diatomic. It isn't corrected for spin contamination, which can change it by tens of per cent. A D or an E under about 150 MHz can be wholly the supercell's, and where E is near D/3, D's sign means little. Unless symmetry makes it zero, a small E beside a large D is rough, and is given only as a bound. It missed its check against 8 measured centres in diamond, SiC and h-BN: HSE06's median error in D's size was 42%, with 6 too large, and PBEsol's was 23%.", "D_MHz": {"HSE06": -111, "DD-PBE0": -94, "r²SCAN": -101, "PBEsol": -52}, "size_of_E_MHz": {"HSE06": 0, "DD-PBE0": 0, "r²SCAN": 0, "PBEsol": 0}}, "agreement_between_methods": {"about": "Each is against HSE06. The overlap is 1 − Σ|s − s′|/Σ(|s| + |s′|) over all atoms, and is 1 where their spins are the same. The counts and the mean are over the shells above that have a principal value of 5 MHz or more in HSE06, and the mean is of the changes' sizes, in the principal value whose axis lies nearest to that of HSE06's largest.", "DD-PBE0": {"overlap_of_the_atoms'_spins": 0.98, "shells_with_the_same_sign_of_a": "7 of 7", "same_strongest_shell": true, "mean_change_in_the_largest_principal_value_percent": 4}, "r²SCAN": {"overlap_of_the_atoms'_spins": 0.97, "shells_with_the_same_sign_of_a": "7 of 7", "same_strongest_shell": true, "mean_change_in_the_largest_principal_value_percent": 10}, "PBEsol": {"overlap_of_the_atoms'_spins": 0.94, "shells_with_the_same_sign_of_a": "7 of 7", "same_strongest_shell": true, "mean_change_in_the_largest_principal_value_percent": 11}}, "host_crystal": {"space_group": "P6_3mc", "primitive_cell_Å": ["3.0779 0.0000 0.0000", "-1.5390 2.6655 0.0000", "0.0000 0.0000 10.0772"], "supercell_matrix": [[0, 4, 0], [2, -1, -1], [-5, -2, 0]], "nearest_image_Å": 12.3}, "run_times": ["a rough start in PBEsol or PBEsol+U, an HSE06 relaxation, and the couplings in HSE06 and then in the three other methods, and in PBEsol on a mesh, in VASP (160 atoms): 7,926 s on 16 vCPUs (AMD EPYC).", "a rough start in PBEsol or PBEsol+U and an HSE06 relaxation of the other state, in VASP (160 atoms): 40,183 s on 16 vCPUs (Intel Xeon)."]}